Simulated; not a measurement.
{"formula": "La2Co", "space_group": "P-1", "property": "Bader charges", "method": {"name": "r²SCAN, with Bader's analysis of the density", "program": "our DFT code", "known_error": "In our tests on over 100 crystals, our DFT code's and VASP's mean charges of an element differed by 0.01 e in the median, and by about 0.3 e at most, in perchlorates, where our DFT code's match a calculation with all the electrons."}, "notes": ["Sites are numbered by element in the order of the structure's list, and are given only where an element's atoms differ by 0.05 e or more.", "A Bader charge is not an oxidation state: in a salt it's usually smaller, and in an alloy it also counts how the atoms share the space.", "Our own script averages the atoms' charges, and gives any maximum of the density on a bond between two like atoms of a non-metal or metalloid to those atoms.", "Electrons between the atoms, as in an electride, count as an atom's unless the density has a maximum there.", "The remaining notes are on the crystal's structure and ground state.", "r²SCAN puts the magnetic metals Cr, Fe and Co too low in energy beside many of their compounds, so one that has been made can seem unstable, most of all where that element is among its competing phases.", "r²SCAN can give a metal moments that are too large, or that the real one lacks, and can choose the wrong order."], "values": {"mean_charges_e": {"La": 0.65, "Co": -1.3}, "charges_of_unlike_sites_e": {"La1": 0.54, "La2": 0.76}, "mean_basin_volumes_Å3": {"La": 32.8, "Co": 21.5}}, "structure": {"cell": {"a": 4.076, "b": 6.225, "c": 7.19, "alpha": 102.98, "beta": 100.64, "gamma": 92.32}, "sites": [["La", "2i", 0.0501, 0.3017, 0.2119], ["La", "2i", 0.359, 0.1959, 0.6873], ["Co", "2i", 0.2832, 0.6688, 0.5338]], "relaxed_in": "r²SCAN", "starting_structure": "a calculated one from the Alexandria database"}, "ground_state": {"method": "r²SCAN", "program": "our DFT code", "energy_above_hull_meV_per_atom": 56, "magnetic_order": "ferromagnetic"}, "notes_on_the_results": {"notes": ["The remaining notes are on the crystal's structure and ground state.", "Another structure of this formula, one from Alexandria in space group Pnma, lies 27 meV per atom below the crystal."]}, "run_times": {"this_property": ["Our DFT code, r²SCAN single point with Bader charges (6 atoms, 588 k-points, spin-polarised): 2.0 min on 16 vCPUs (Intel Xeon)."]}}